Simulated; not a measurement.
{"formula": "C13H13ClN4O6", "space_group": "P-1", "property": "relaxed structure and formation energy", "method": {"name": "r²SCAN+rVV10", "program": "dft", "known_error": "On molecular and organic crystals with hydrogen in our tests, none with a Hubbard U, it put 14 formation energies 0.1 eV per atom below their measured enthalpies, and made volumes 5% too small, on average. Its competing phases and elements may have used any of our builds. Put on one zero, their energies agreed within 0.13 meV per atom in nine of ten, but about one magnetic run in fifty ended in another state."}, "notes": ["The hull is built from a list of measured and predicted phases of these elements, in the same method. Most of those were relaxed by a learned potential and then loosely by DFT, which in a few left the potential's cell as it was.", "The formation energy leaves out zero-point energy, which matters with so much hydrogen, and in our tests those of compounds rich in N–H bonds lay 0.06 to 0.19 eV per atom below their measured enthalpies.", "The cohesive energy is relative to free atoms, and not to free molecules.", "An organic compound can lie far above the hull and still keep, since its bonds change only over high barriers.", "The groups are judged by their atoms' distances, and leave out bonds to metals.", "A label such as C1 counts that element's sites, in the structure's order.", "The formation energy is relative to graphite, H₂ molecules, O₂ molecules, N₂ molecules and Cl₂ molecules.", "Our list of phases has no other structure of this formula, so none was compared.", "In a crystal of molecules, the gap in r²SCAN+rVV10 was typically 35 to 45% narrower than by G₀W₀ in our tests."], "caution": "Some of these results are doubtful; see the notes after them.", "values": {"formation_energy_eV_per_atom": -0.103, "energy_above_hull_meV_per_atom": 518, "cohesive_energy_eV_per_atom": 4.65, "band_gap_eV": 2.48, "gap_is_direct": false, "least_direct_gap_eV": 2.51, "density_g_per_cm3": 1.65, "volume_Å3_per_atom": 9.69, "magnetic_order": "none", "covalent_groups_of_non_metals_per_formula_unit": {"C13H13N4O2": 1, "ClO4": 1}, "dimensions_of_bonding": 0, "is_polar": false, "nearest_neighbours_Å": {"H–O": 0.99, "H–N": 1.04, "C–H": 1.08, "C–N": 1.27, "C–C": 1.38, "C–O": 1.38, "O–Cl": 1.44}, "neighbours": {"C1": "3 N (1 at 1.32, 1 at 1.34 and 1 at 1.36 Å)", "C2": "3 H at 1.09 Å and 1 O at 1.44 Å", "C3": "1 O at 1.38 Å, 2 C at 1.51 and 1.53 Å and 1 N at 1.51 Å", "C4 and C9": "1 H at 1.08 to 1.09 Å, 1 N at 1.34 Å and 1 C at 1.38 to 1.40 Å (N–C–C 118 to 123°)", "C5, C8, C10, C11, C12 and C13": "1 H at 1.08 Å and 2 C at 1.38 to 1.40 Å (C–C–C 118 to 120°)", "C6": "3 C (1 at 1.39, 1 at 1.40 and 1 at 1.51 Å)", "C7": "2 N at 1.27 and 1.38 Å (127° apart) and 1 C at 1.53 Å", "H1, H2, H3, H4, H6, H7, H8, H9, H10, H11 and H13": "1 C at 1.08 to 1.09 Å", "H5": "1 N at 1.04 Å, facing 1 N at 1.80 Å (N–H···N 171°)", "H12": "1 O at 0.99 Å, facing 1 O at 1.68 Å (O–H···O 174°)", "O1, O3, O4 and O5": "1 Cl at 1.44 to 1.47 Å", "O2": "2 C at 1.38 and 1.44 Å (116° apart)", "O6": "1 H at 0.99 Å and 1 N at 1.39 Å", "N1": "3 C (1 at 1.34, 1 at 1.36 and 1 at 1.51 Å)", "N2": "1 H at 1.04 Å and 2 C at 1.34 and 1.38 Å (C–N–C 111°)", "N3": "2 C at 1.32 and 1.34 Å (116° apart)", "N4": "1 C at 1.27 Å and 1 O at 1.39 Å (C–N–O 111°)", "Cl": "4 O (2 at 1.44, 1 at 1.45 and 1 at 1.47 Å)"}, "lowest_mixture_of_other_formulas": [{"formula": "NH4HCO3", "space_group": "Pccn", "share_of_atoms": 0.405, "formation_energy_eV_per_atom": -0.965, "structure_is_from": "the Materials Project"}, {"formula": "C", "share_of_atoms": 0.27}, {"formula": "NH4Cl", "space_group": "P-43m", "share_of_atoms": 0.162, "formation_energy_eV_per_atom": -0.706, "structure_is_from": "the Materials Project"}, {"formula": "C3H3O3N3", "space_group": "C2/c", "share_of_atoms": 0.162, "formation_energy_eV_per_atom": -0.711, "structure_is_from": "the Materials Project"}], "energy_above_that_mixture_meV_per_atom": 518}, "structure": {"cell": {"a": 8.291, "b": 8.517, "c": 10.468, "alpha": 76.2, "beta": 89.94, "gamma": 92.05}, "sites": [["C", "2i", 0.0302, 0.291, 0.133], ["C", "2i", 0.0287, 0.6679, 0.5559], ["C", "2i", 0.1226, 0.8532, 0.6814], ["C", "2i", 0.1619, 0.0721, 0.2674], ["C", "2i", 0.1709, 0.1193, 0.7474], ["C", "2i", 0.2036, 0.0186, 0.6643], ["C", "2i", 0.213, 0.7176, 0.7728], ["C", "2i", 0.2495, 0.2704, 0.7273], ["C", "2i", 0.2848, 0.2452, 0.0778], ["C", "2i", 0.2936, 0.111, 0.1844], ["C", "2i", 0.3183, 0.0681, 0.5637], ["C", "2i", 0.3607, 0.321, 0.6253], ["C", "2i", 0.3956, 0.2193, 0.5437], ["H", "2i", 0.0067, 0.6727, 0.4529], ["H", "2i", 0.0842, 0.3607, 0.3883], ["H", "2i", 0.118, 0.5775, 0.5936], ["H", "2i", 0.083, 0.0841, 0.8267], ["H", "2i", 0.1392, 0.532, 0.9423], ["H", "2i", 0.1532, 0.9726, 0.3537], ["H", "2i", 0.2218, 0.3486, 0.7914], ["H", "2i", 0.347, -0.0127, 0.5018], ["H", "2i", 0.3863, 0.2825, 0.0106], ["H", "2i", 0.3997, 0.0392, 0.2017], ["H", "2i", 0.4215, 0.439, 0.6101], ["H", "2i", 0.4852, 0.4652, 0.184], ["H", "2i", 0.4829, 0.2572, 0.4641], ["O", "2i", 0.0929, 0.6501, 0.162], ["O", "2i", 0.0914, 0.8271, 0.5581], ["O", "2i", 0.2623, 0.7365, 0.3157], ["O", "2i", 0.3106, 0.4913, 0.256], ["O", "2i", 0.3622, 0.7421, 0.102], ["O", "2i", 0.4087, 0.5573, 0.8493], ["N", "2i", 0.0319, 0.1629, 0.2393], ["N", "2i", 0.1129, 0.6393, 0.8754], ["N", "2i", 0.1548, 0.3351, 0.0518], ["N", "2i", 0.3581, 0.686, 0.7517], ["Cl", "2i", 0.2568, 0.6578, 0.2081]], "relaxed_in": "r²SCAN+rVV10", "before_relaxation": {"source": "a measured one from the Crystallography Open Database", "space_group": "P-1", "cell": {"a": 7.939, "b": 8.784, "c": 11.611, "alpha": 71.05, "beta": 87.16, "gamma": 89.42}, "sites": [["C", "2i", 0.0335, 0.2969, 0.1428], ["C", "2i", 0.0485, 0.6765, 0.5659], ["C", "2i", 0.1339, 0.8449, 0.6804], ["C", "2i", 0.1697, 0.075, 0.2782], ["C", "2i", 0.1997, 0.0772, 0.7551], ["C", "2i", 0.2185, 0.0051, 0.6651], ["C", "2i", 0.2234, 0.7025, 0.7686], ["C", "2i", 0.2846, 0.2194, 0.742], ["C", "2i", 0.3004, 0.2431, 0.0929], ["C", "2i", 0.3085, 0.1105, 0.1997], ["C", "2i", 0.3241, 0.0756, 0.5629], ["C", "2i", 0.3883, 0.2902, 0.6399], ["C", "2i", 0.4084, 0.2182, 0.5501], ["H", "2i", 0.0381, 0.6788, 0.4816], ["H", "2i", 0.0621, 0.3457, 0.3906], ["H", "2i", 0.1276, 0.5919, 0.6064], ["H", "2i", 0.1286, 0.0291, 0.8257], ["H", "2i", 0.136, 0.549, 0.921], ["H", "2i", 0.1691, 0.9863, 0.3517], ["H", "2i", 0.2713, 0.2685, 0.8037], ["H", "2i", 0.3387, 0.026, 0.5016], ["H", "2i", 0.3968, 0.2678, 0.0381], ["H", "2i", 0.4077, 0.0472, 0.2169], ["H", "2i", 0.4457, 0.388, 0.6311], ["H", "2i", 0.478, 0.5, 0.177], ["H", "2i", 0.48, 0.2665, 0.4798], ["O", "2i", 0.0641, 0.7004, 0.1151], ["O", "2i", 0.1106, 0.831, 0.5662], ["O", "2i", 0.1877, 0.7485, 0.2763], ["O", "2i", 0.2636, 0.5224, 0.2267], ["O", "2i", 0.3503, 0.7773, 0.0977], ["O", "2i", 0.4202, 0.5296, 0.8455], ["N", "2i", 0.0333, 0.1702, 0.2479], ["N", "2i", 0.1152, 0.6282, 0.8682], ["N", "2i", 0.1653, 0.3363, 0.0639], ["N", "2i", 0.3738, 0.6648, 0.7488], ["Cl", "2i", 0.2152, 0.6913, 0.1763]]}}, "measured": ["The calculation began from the structure of COD 2204290 (Anaflous et al., Acta Crystallographica E, 2004, doi:10.1107/S1600536804020549)."], "notes_on_the_results": {"notes": ["DFT reaches this structure both by itself and after a learned potential has taken the relaxation's first steps. No distortion of lower symmetry was looked for, except any that an order of spins or orbitals brings, so the crystal may be unstable against one.", "The crystal's relaxation moved far from the starting structure.", "Its volume ends 6% smaller and its cell's c ends 10% shorter than in the measured structure from which it began. The calculation leaves out thermal and zero-point expansion.", "The strongest bonds, judged by their lengths, form separate C₁₃H₁₃O₂N₄ and ClO₄ groups, and the shortest contact between those is H–O at 1.68 Å. Between atoms other than H it is O–O at 2.66 Å.", "No moments survive from a start with parallel spins.", "The band gap is indirect, from the zone-boundary point k = (0, 0.5, 0) to the zone-boundary point k = (0.5, 0, 0.5). The least direct gap lies at a point near k = (0.41, 0.46, 0.53). Here k is in the reciprocal axes of the conventional cell."]}, "run_times": {"relaxation_and_ground_state": ["The learned potential PET-MAD, first guess at the structure, which DFT may not use (74 atoms): 39 s on 4 vCPUs (AMD EPYC).", "r²SCAN+rVV10 single point, 2 runs (74 atoms, 18 k-points, spin-polarised): 10 to 13 s each on 16 vCPUs (AMD EPYC).", "r²SCAN+rVV10 relaxation, 5 runs (74 atoms): from 5 s (12 k-points, 2 steps) to 67 s (12 k-points, 19 steps) on 16 vCPUs, summing to 2.6 min.", "r²SCAN+rVV10 single point with band energies, 3 runs (74 atoms, 18 k-points): from 12 s (bands at 30 k-points) to 43 s (bands at 82 k-points) on 16 vCPUs, summing to 88 s.", "Together these used 74 vCPU-minutes."]}}